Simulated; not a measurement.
{"formula": "Ce4OS6", "space_group": "P6_3mc", "property": "electric field gradients and quadrupole couplings", "method": {"name": "r²SCAN", "program": "dft", "known_error": "These runs use the DFT code's usual PAW data, as the ground state did."}, "notes": ["The gradients are for atoms at rest. Vzz is the tensor's principal value of largest size. A coupling is the size of eQVzz/h, for the isotope's tabulated quadrupole moment Q (Stone, IAEA, INDC(NDS)-0833, 2021). A site's number counts its element's sites in the structure's order.", "Spin–orbit coupling is left out, which can move the gradients at and beside Ce. In our tests it moved some heavy elements' by next to nothing, and Bi's in Bi₂Se₃ by over half.", "The gradients are those of the magnetic state, whose order, uneven filling of the orbitals or slight distortion can give a site a gradient or an asymmetry that the structure's symmetry forbids. Where it makes a site's atoms differ, the largest is given. An NQR line leaves out the hyperfine field of that order, which would split it.", "The remaining notes are on the crystal's structure and ground state.", "r²SCAN leaves the 4f electron of trivalent Ce at the Fermi level, which can make an insulator a metal. A partly filled 4f shell has several states in r²SCAN, and a calculation can end in one that is up to 0.1 eV per atom above the lowest.", "r²SCAN can give a metal moments that are too large, or that the real one lacks, and can choose the wrong order."], "caution": "Some of these results are doubtful; see the notes after them.", "values": {"sites": {"Ce1": {"Vzz_1e21_V_per_m2": null}, "Ce2": {"Vzz_1e21_V_per_m2": null}, "O": {"Vzz_1e21_V_per_m2": 0.9, "asymmetry": 0.0, "Vzz_axis": "along c (towards a neighbouring Ce)", "isotope": "17O", "quadrupole_coupling_size_MHz": 0.56, "highest_NQR_line_MHz": 0.168}, "S1": {"Vzz_1e21_V_per_m2": 1.26, "asymmetry": 0.43, "isotope": "33S", "quadrupole_coupling_size_MHz": 2.12, "highest_NQR_line_MHz": 1.09}, "S2": {"Vzz_1e21_V_per_m2": 1.19, "asymmetry": 0.68, "isotope": "33S", "quadrupole_coupling_size_MHz": 1.99, "highest_NQR_line_MHz": 1.07}}}, "structure": {"cell": {"a": 9.038, "c": 6.862}, "sites": [["Ce", "2b", "1/3", "2/3", 0], ["Ce", "6c", 0.1905, 0.8095, 0.4538], ["O", "2b", "1/3", "2/3", 0.3434], ["S", "6c", 0.1389, 0.8611, 0.0666], ["S", "6c", 0.4671, 0.5329, 0.7316]], "relaxed_in": "r²SCAN", "starting_structure": "a calculated one from the Alexandria database"}, "ground_state": {"method": "r²SCAN", "program": "dft", "energy_above_hull_meV_per_atom": 12, "magnetic_order": "ferromagnetic", "kind_of_order_is_decided_in_this_method": false}, "notes_on_the_results": {"notes": ["In 10²¹ V/m², Vzz comes out as −16.7 (asymmetry 0.00) at Ce1 and −10.6 (asymmetry 0.30) at Ce2. That isn't given as a value, since the f shell may be partly filled, and this calculation can't be relied on for which of its orbitals are filled.", "By Löwdin's projections in the DFT code, O's p orbital along the axis of Vzz holds 1.60 electrons, and the two across it 1.62 each on average. These counts move charge from anions to cations, so they compare only between sites with like neighbours, and to about 0.03 electron. In our tests an imbalance of under 0.2 electron followed the gradient poorly.", "At S1 and S2, a coarser mesh of k-points may change the gradient by up to a quarter, or by 0.04 × 10²¹ V/m² where it is small.", "The remaining notes are on the crystal's structure and ground state.", "The magnetic order is undecided, since the runs disagree on how the lowest states rank."]}, "run_times": {"this_property": ["r²SCAN single point with electric field gradients, 3 runs (22 atoms, 490 k-points, spin-polarised): 11 to 24 min each on 4 vCPUs (Intel Xeon), summing to 55 min.", "r²SCAN search for the lowest filling of the orbitals with electric field gradients (22 atoms, 490 k-points, spin-polarised): 47 min on 4 vCPUs (Intel Xeon).", "r²SCAN single point with electric field gradients on a coarser k-mesh as a check, 3 runs (22 atoms, 252 k-points, spin-polarised): 6.2 to 16 min each on 4 vCPUs (Intel Xeon), summing to 30 min.", "r²SCAN search for the lowest filling of the orbitals with electric field gradients on a coarser k-mesh as a check (22 atoms, 252 k-points, spin-polarised): 18 min on 4 vCPUs (Intel Xeon).", "r²SCAN single point (22 atoms, 288 k-points, spin-polarised): 8.6 min on 16 vCPUs (AMD EPYC).", "Together these used 12 vCPU-hours."]}}